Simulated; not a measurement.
{"formula": "CaCuGe2O6", "space_group": "C2/c", "property": "orbital make-up of the electronic states", "method": {"name": "r²SCAN, with Löwdin's projections of the states", "program": "our DFT code", "known_error": "In our tests on 61 crystals, our DFT code and VASP agreed within 0.05 eV on a centre and 1 point on a share nine times in ten, but another choice of orbitals often changes a share by 10 to 60% of itself, and typically moves a centre by 0.1 eV, or by 0.3 for an early metal's d and 0.7 for a metal's p."}, "notes": ["Our DFT code projects the states on free atoms' orbitals, made orthogonal by Löwdin's method, and our own script averages over energy, so counts and shares are approximate.", "A shell's centre is the mean energy of the middle 80% of its filled states, over all its element's atoms, and its marks are the means around their 10% and 90% points. Its count includes its share of the bonds, so a formally empty shell has one too.", "What a shell has below the lowest energy that is counted, as in the 2s bands of N, O and F, is left out, so its count can be short.", "Energies are from the valence-band top, and states are counted down to −12 eV, or −17 for Ge 4s. A shell may have gaps between its marks, so its centre is a mean and needn't be a level. Weight in a distant band can pull a mark far out, and the centre too.", "The shares of the highest filled and the lowest empty state are means over any states that are degenerate with them. Those within 0.3 eV can differ, since a flatter band nearby can outweigh that state.", "The rest of the states lies in shells that aren't named, such as most elements' outer s, or in no orbital, as between the atoms. Most metals' empty p shells aren't projected on, so their neighbours' counts and shares take in part of that weight.", "The empty d shell of Ca is projected on for the shares, and not for the counts.", "The d shell of Ca is wide enough to take in part of the neighbours' states, so its weight in the filled states can be too high.", "The remaining notes are on the crystal's structure and ground state.", "A real form can lie above another if it is made at high pressure or temperature. DFT can also misrank two forms, as r²SCAN puts rutile above anatase, and hcp Co above bcc.", "r²SCAN can choose the wrong magnetic order, or give one to a crystal that really has none."], "caution": "The crystal's structure or ground state is in some doubt; see the notes after the results.", "structure": {"cell": {"a": 10.281, "b": 9.068, "c": 5.373, "beta": 107.49}, "sites": [["Ca", "4e", 0, 0.197, 0.25], ["Cu", "4e", 0, 0.5955, 0.25], ["Ge", "8f", 0.2181, 0.0988, 0.7879], ["O", "8f", 0.105, 0.4055, 0.1171], ["O", "8f", 0.1422, 0.2623, 0.6626], ["O", "8f", 0.1428, 0.028, 0.0226]], "relaxed_in": "r²SCAN", "starting_structure": "a measured one from the Crystallography Open Database"}, "values": {"filled_shells": {"Cu 3d": {"electrons_per_atom": 9.2, "centre_eV": -2.35, "lower_mark_eV": -4.9, "upper_mark_eV": -0.7}, "Ge 4s": {"electrons_per_atom": 0.5, "centre_eV": -8.76, "lower_mark_eV": -10.1, "upper_mark_eV": -5.8}, "Ge 4p": {"electrons_per_atom": 1.0, "centre_eV": -5.73, "lower_mark_eV": -7.5, "upper_mark_eV": -3.2}, "O 2p": {"electrons_per_atom": 5.1, "centre_eV": -4.06, "lower_mark_eV": -7.2, "upper_mark_eV": -1.9}}, "shares_within_0.3_eV_of_the_valence_band_top_percent": {"Cu 3d": 63, "O 2p": 32, "Ge 4p": 1, "the rest": 3}, "shares_within_0.3_eV_of_the_conduction_band_bottom_percent": {"Cu 3d": 67, "O 2p": 25, "Ge 4p": 2, "Ge 4s": 1, "the rest": 5}, "shares_of_the_highest_filled_state_percent": {"Cu 3d": 61, "O 2p": 35, "Ge 4p": 1, "the rest": 3}, "shares_of_the_lowest_empty_state_percent": {"Cu 3d": 66, "O 2p": 23, "Ge 4p": 2, "Ge 4s": 1, "Ca 3d": 1, "the rest": 7}}, "ground_state": {"method": "r²SCAN", "program": "our DFT code", "energy_above_hull_meV_per_atom": 49, "magnetic_order": "antiferromagnetic"}, "notes_on_the_results": {"notes": ["The remaining notes are on the crystal's structure and ground state.", "Another structure of this formula, a measured one (COD 2100248) in space group P2_1/c, lies 12 meV per atom below the crystal.", "Without a U, the gap in r²SCAN of a compound with moments on an open d shell can be several times too narrow."]}, "run_times": {"this_property": ["Our DFT code, r²SCAN single point with density of states, 2 runs (20 atoms, 150 k-points, 891-point k-mesh for the density of states, spin-polarised): 3.2 to 3.7 min each on 16 vCPUs (AMD EPYC).", "Of these, the runs added for the analysis of the shells (methods run: r²SCAN) used 51 vCPU-minutes.", "Of these, the runs added for the analysis of the band edges (methods run: r²SCAN) used 59 vCPU-minutes.", "A calculation may also rest on runs that weren't added for it."]}}